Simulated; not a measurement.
{"title": "On α-cristobalite SiO₂(101) with 4.9 F per nm², one Si atom takes 1 SCH₃ in exchange for the surface's halide", "sort": "ligand exchange", "process": "A model of a step in thermal atomic layer etching. Materials and reagents are varied systematically, so this pair needn't be a known or workable etch.", "surface": "α-cristobalite SiO₂(101) with 4.9 F per nm². The reacting atom is one of the top Si atoms, chosen for its bonds to F. It starts with 3 O and 1 F as neighbours, of which 1 F is terminal.", "notation": "Each energy is that of its equation's right side less the left, so it's negative where energy is released. What isn't in square brackets is a gas.", "series": [{"series": "On fluorides and fluorinated surfaces, a metal atom takes 1 SCH₃ in exchange for the surface's halide", "what_changes": "the surface", "here": "α-cristobalite SiO₂(101) with 4.9 F per nm²"}, {"series": "On α-cristobalite SiO₂(101) with 4.9 F per nm², one Si atom takes 1 of an anionic ligand in exchange for the surface's halide", "what_changes": "the ligand", "here": "SCH₃"}], "method": {"slab": "The slab was cut from the bulk crystal, with two sheets of tetrahedra. Its lowest layers are held at the bulk's places, and their cut bonds are capped with H. Its top was annealed with the learned potential PET-MAD-S 1.6, and r²SCAN+rVV10 then chose among several forms. For this record DFT relaxed all but the 40 held atoms of the slab's 104 (Si₃₂H₈O₅₆F₈), in a periodic cell of 12.86 by 12.86 Å at 99° (1.63 nm²) that is 27.5 Å high.", "dft": "Plane-wave PAW DFT in our DFT code, with a cutoff of 570 eV (around which the plane waves fade out), the Γ point alone, Gaussian smearing of 0.02 eV and a dipole correction. Each gas is one molecule in a box, at the same cutoff. Structures were converged on r²SCAN+rVV10's own forces, to 0.03 eV/Å unless a doubt says otherwise, by our optimiser, in which a learned potential only chooses the next point. Each energy is then a single point with a search for lower electronic states, magnetic ones included. The values in HSE06-D3(BJ), rev-vdW-DF2, RPBE and ωB97M-V are such single points on r²SCAN+rVV10's structures, and not those methods' own minima or saddles. RPBE has no dispersion term, so can put a state that dispersion binds, as it does a large adsorbed molecule, far too high.", "search": "Each changed surface was searched with the potential PET-MAD-S 1.6, learned from r²SCAN without spin, with D3(BJ) added, in 144 relaxations from random starts, short hot dynamics, ligands placed anew and hops of anions. Only forms in which every ligand is whole and bonded to the reacting atom, and no other metal atom has moved by over 1.6 Å, were counted. Molecules' shapes and spins were searched with the learned potential OrbMol-v2. DFT relaxed the lowest one or few of each, and its own lowest is given. A lower form may exist."}, "known_errors": ["This sort missed our check against the temperatures at which chlorosilanes and TiCl₄ begin to etch fluoride powders, which tests only an order. Over 17 cases, the energy of an atom's whole removal from one flat face in r²SCAN+rVV10 put 28 of 38 like pairs (74%) in the measured order, where the mark was 75% and chance gives 50%. Those cases rest on seven slabs, and no other ligand or sort of surface was tested.", "A search with twice the effort and another seed led DFT to a form of one of the changed surfaces over 0.1 eV lower in 11 of 46 repeated cases (by up to 1.33 eV). Those repeats were made without any deeper search. On halides, slabs with 1.5 to 2.1 times the atoms changed 12 cases' energies by 0.076 eV on average (2.1% of their mean size), and by at most 0.22. VASP, on the same structures and where it found the same total moments, changed 26 cases' energies by 0.035 eV on average (1.3% of their mean size), and by at most 0.18. A finer k-mesh changed 24 cases' energies by 0.007 eV on average (0.2% of their mean size), and by at most 0.08.", "With two or more ligands on the atom, one search alone can miss a far lower form. ", "Molecules and crystals passed our check of the changes between like cases, against measured or tabulated enthalpies, which include the vibrations that these energies lack. r²SCAN+rVV10's mean errors, with their shares of the enthalpies' mean size, were 0.17 eV (5%) for 19 sublimations of halides, 0.10 eV (9%) for 13 gaseous dimers and adducts, 0.31 eV (33%) for 9 gas reactions that each exchange two to four F for Cl (half of it from InF₃ alone) and 0.33 eV (35%) for 4 reactions that form gaseous acetylacetonates. In the first two groups its values mostly lie above the enthalpies. On r²SCAN+rVV10's structures the four shares were 4, 8, 50 and 52% in HSE06-D3(BJ); 11, 10, 39 and 46% in rev-vdW-DF2; 43, 42, 41 and 53% in RPBE; 4, 5, 35 and 24% in ωB97M-V.", "Energies are electronic ones, extrapolated to no smearing, with no zero-point, thermal or entropy terms and no spin–orbit coupling. They hold for this slab and coverage, and the slab's size wasn't varied for this case.", "These are differences between minima. No barrier was calculated, nor any decomposition of the ligands, and each gas is the one written molecule, though some would condense or form larger ones."], "values": [{"quantity": "energy to take up the last ligand from its acid", "definition": "[the starting surface] + CH₃SH → [the surface with 1 SCH₃ on its Si atom and 1 F fewer] + HF", "eV": {"r²SCAN+rVV10": 0.84, "HSE06-D3(BJ)": 0.67, "rev-vdW-DF2": 0.74, "RPBE": 0.96, "ωB97M-V": 0.8}, "agreement": "The 4 methods with dispersion agree on the sign, and span 0.17 eV, or 20% of r²SCAN+rVV10's value. RPBE, without dispersion, has the same sign as r²SCAN+rVV10."}], "states": {"about": "All of these are r²SCAN+rVV10's, unless a key names another method. An atom's number is its place in the cell, and a bonded neighbour is any atom within about 1.3 times the sum of the covalent radii. A slab's gap and edges are those of the whole thin slab at its k-points, surface states and underside included, so they aren't the material's own. The dipole is the whole cell's, and is positive where its positive end is on top. Numbers differ from state to state. Positions are those of the reacting atom, its ligands and their bonded neighbours, or of the atoms around a vacancy, with the vacuum along +z.", "each": [{"state": "the starting surface", "formula": "Si₃₂H₈O₅₆F₈", "bonded_neighbours_Å": {"Si82": "F102 1.57, O86 1.61, O80 1.61, O58 1.62"}, "bonds_that_tie_it_to_the_surface_Å": {"Si82": [1.61, 1.61, 1.62]}, "bader_charges_e": {"Si82": 3.37}, "gap_eV": {"r²SCAN+rVV10": 7.07, "HSE06-D3(BJ)": 8.23}, "band_edges_from_the_vacuum_eV": {"r²SCAN+rVV10": {"highest_filled": -9.39, "lowest_empty": -2.32}, "HSE06-D3(BJ)": {"highest_filled": -10.29, "lowest_empty": -2.06}}, "dipole_e_Å": -1.07, "positions_Å": "O58 3.66 1.54 11.73; O80 2.19 3.58 12.39; Si82 3.50 2.74 12.79; O86 4.80 3.69 12.83; F102 3.30 2.15 14.23"}, {"state": "the surface with 1 SCH₃ on its Si atom and 1 F fewer", "formula": "Si₃₂CH₁₁SO₅₆F₇", "other_starts_relaxed_by_dft_lie_higher_by_eV": [0.0, 0.01], "bonded_neighbours_Å": {"Si82": "O80 1.62, O86 1.62, O58 1.63, S104 2.08"}, "bonds_that_tie_it_to_the_surface_Å": {"Si82": [1.62, 1.62, 1.63]}, "ligands'_bonds_to_metal_atoms_Å": ["SCH₃: S104–Si82 2.08"], "rise_from_its_starting_place_Å": 0.07, "bader_charges_e": {"Si82": 3.23, "S104": -0.77, "sum over the ligands": -0.68}, "gap_eV": {"r²SCAN+rVV10": 4.74, "HSE06-D3(BJ)": 5.59}, "band_edges_from_the_vacuum_eV": {"r²SCAN+rVV10": {"highest_filled": -6.75, "lowest_empty": -2.01}, "HSE06-D3(BJ)": {"highest_filled": -7.34, "lowest_empty": -1.75}}, "dipole_e_Å": -0.79, "positions_Å": "O58 3.68 1.56 11.75; O80 2.21 3.61 12.38; Si82 3.48 2.74 12.86; O86 4.82 3.66 12.85; S104 3.03 2.07 14.78; C105 4.62 1.32 15.29; H106 5.46 1.94 14.97; H107 4.71 0.31 14.90; H108 4.60 1.28 16.38"}, {"state": "CH₃SH", "formula": "CH₄S", "bonded_neighbours_Å": {"H1": "S2 1.34"}, "bader_charges_e": {"H1": -0.06, "S2": 0.02}}, {"state": "HF", "formula": "HF", "bonded_neighbours_Å": {"H1": "F2 0.92"}, "bader_charges_e": {"H1": 0.72, "F2": -0.72}}]}, "run_times": ["r²SCAN+rVV10 relaxation in our DFT code, with the learned potential PET-MAD choosing the steps, 4 runs (104 to 108 atoms): 38 to 125 s each on 16 vCPUs (AMD EPYC, Intel Xeon).", "r²SCAN+rVV10 single point in our DFT code, with a search for lower electronic states, 4 runs (104 to 108 atoms): 70 to 195 s each on 16 vCPUs (AMD EPYC, Intel Xeon).", "search for low forms with the learned potential PET-MAD and D3(BJ) (104 atoms): 2,280 s on 32 vCPUs (AMD EPYC).", "rev-vdW-DF2 single point in our DFT code, with a search for lower electronic states, 2 runs (104 to 108 atoms): 32 to 87 s each on 16 vCPUs (AMD EPYC, Intel Xeon).", "RPBE single point in our DFT code, with a search for lower electronic states, 2 runs (104 to 108 atoms): 24 to 68 s each on 16 vCPUs (AMD EPYC, Intel Xeon).", "HSE06-D3(BJ) single point in our DFT code, with a search for lower electronic states, 2 runs (104 to 108 atoms): 127 to 437 s each on 16 vCPUs (AMD EPYC, Intel Xeon).", "ωB97M-V single point in our DFT code, with a search for lower electronic states, 2 runs (104 to 108 atoms): 360 to 1,364 s each on 16 vCPUs (AMD EPYC, Intel Xeon).", "search for low forms with the learned potential PET-MAD and D3(BJ) (108 atoms): 1,307 s on 16 vCPUs (AMD EPYC).", "search for a molecule's low forms with the learned potential OrbMol-v2, 2 runs (2 to 6 atoms): 11 to 16 s each on 8 vCPUs (AMD EPYC).", "r²SCAN+rVV10 relaxation of a molecule in our DFT code, with the learned potential OrbMol-v2 choosing the steps, 2 runs (2 to 6 atoms): 12 to 18 s each on 16 vCPUs (AMD EPYC).", "r²SCAN+rVV10 single point of a molecule in our DFT code, with a search for lower electronic states, 2 runs (2 to 6 atoms): 32 to 41 s each on 8 vCPUs (AMD EPYC).", "rev-vdW-DF2 single point of a molecule in our DFT code, with a search for lower electronic states, 2 runs (2 to 6 atoms): 18 to 25 s each on 8 vCPUs (AMD EPYC).", "RPBE single point of a molecule in our DFT code, with a search for lower electronic states, 2 runs (2 to 6 atoms): 9 to 13 s each on 8 vCPUs (AMD EPYC).", "HSE06-D3(BJ) single point of a molecule in our DFT code, with a search for lower electronic states, 2 runs (2 to 6 atoms): 19 to 25 s each on 8 vCPUs (AMD EPYC).", "ωB97M-V single point of a molecule in our DFT code, with a search for lower electronic states, 2 runs (2 to 6 atoms): 66 to 85 s each on 8 vCPUs (AMD EPYC)."]}